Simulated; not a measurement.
{"formula": "Tl3Sc3TiSe8", "space_group": "R-3m", "property": "Bader charges", "method": {"name": "r²SCAN+rVV10, with Bader's analysis of the density", "program": "our DFT code", "known_error": "In our tests on over 100 crystals, our DFT code's and VASP's mean charges of an element differed by 0.01 e in the median, and by about 0.3 e at most, in perchlorates, where our DFT code's match a calculation with all the electrons."}, "notes": ["Sites are numbered by element in the order of the structure's list, and are given only where an element's atoms differ by 0.05 e or more.", "A Bader charge is not an oxidation state: in a salt it's usually smaller, and in an alloy it also counts how the atoms share the space.", "Our own script averages the atoms' charges, and gives any maximum of the density on a bond between two like atoms of a non-metal or metalloid to those atoms.", "The values leave out spin–orbit coupling.", "The remaining notes are on the crystal's structure and ground state.", "The ground state's two gaps alone don't show whether spin–orbit coupling has inverted the bands."], "caution": "The crystal's structure or ground state is in some doubt; see the notes after the results.", "structure": {"cell": {"a": 7.687, "c": 23.179}, "sites": [["Tl", "9d", 0.5, 0, 0.5], ["Sc", "9e", 0.5, 0, 0], ["Ti", "3a", 0, 0, 0], ["Se", "6c", 0, 0, 0.2679], ["Se", "18h", 0.1607, 0.8393, 0.0641]], "relaxed_in": "r²SCAN+rVV10", "starting_structure": "a calculated one from the Alexandria database"}, "values": {"mean_charges_e": {"Tl": 0.6, "Sc": 1.79, "Ti": 1.78, "Se": -1.12}, "charges_of_unlike_sites_e": {"Se1": -1.18, "Se2": -1.1}, "mean_basin_volumes_Å3": {"Tl": 29.7, "Sc": 10.7, "Ti": 10.0, "Se": 32.1}}, "ground_state": {"method": "r²SCAN+rVV10", "program": "our DFT code", "energy_above_hull_meV_per_atom": 21, "magnetic_order": "none"}, "notes_on_the_results": {"notes": ["The remaining notes are on the crystal's structure and ground state.", "In r²SCAN+rVV10, a gap as narrow as this crystal's is often half the real one, or less."]}, "run_times": {"this_property": ["Our DFT code, r²SCAN+rVV10 single point with Bader charges (15 atoms, 100 k-points): 43 s on 4 vCPUs (Intel Xeon)."]}}